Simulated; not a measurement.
{"material": "amorphous Ge₂₃Te₇₇", "nominal_atomic_percent": {"Ge": 23.0, "Te": 77.0}, "how_its_cells_were_made": "A learned potential (a NEP) cooled 6 melts of about 100 atoms (starting temperature 1200 K) at 0.7 K/ps, under 0.3 GPa, and another, PET-MAD, annealed them. VASP, in r²SCAN+rVV10 without spin, then relaxed each glass's atoms and volume at 0 K. The melts were cooled under a load, which was chosen to bring six trial glasses near their measured densities. So fast a quench leaves more disorder than a real glass has, and the composition may really crystallise or unmix.", "cell": "Number 1 of 6. One cell's values scatter about the glass's.", "atoms_in_the_cell": {"Ge": 23, "Te": 77}, "structure": {"method": "A learned potential's quench, last relaxed in r²SCAN+rVV10 by our DFT code.", "cubic_cell_side_angstrom": 15.309, "positions_angstrom": {"Ge": [[15.17, 3.51, 8.06], [1.14, 0.59, 3.66], [10.88, 11.5, 14.68], [0.91, 6.21, 0.25], [9.22, 0.47, 9.0], [6.98, 12.01, 0.25], [3.13, 9.46, 1.29], [8.0, 14.29, 12.3], [12.85, 2.72, 1.1], [11.29, 10.33, 7.87], [15.07, 8.24, 10.68], [1.33, 9.74, 13.19], [10.05, 9.38, 11.65], [3.41, 11.7, 2.38], [5.68, 1.2, 10.78], [8.6, 7.38, 3.95], [1.74, 0.46, 12.31], [1.62, 7.36, 4.0], [2.98, 3.97, 13.32], [0.79, 4.16, 12.16], [9.33, 4.07, 1.63], [12.97, 7.17, 7.81], [2.65, 10.54, 6.1]], "Te": [[7.97, 2.09, 0.79], [7.6, 10.64, 6.03], [4.3, 4.0, 4.36], [0.92, 12.42, 2.72], [7.51, 9.12, 12.3], [10.86, 11.82, 12.05], [5.96, 0.16, 13.44], [2.05, 6.02, 6.2], [7.01, 14.88, 6.19], [6.83, 11.78, 12.88], [0.69, 8.97, 0.33], [4.83, 1.63, 2.93], [4.64, 11.39, 4.65], [10.42, 0.05, 11.6], [6.73, 3.99, 13.47], [8.64, 5.86, 12.81], [8.02, 2.94, 9.17], [4.6, 9.4, 14.48], [13.55, 11.63, 8.38], [14.51, 5.86, 13.42], [15.02, 8.88, 8.17], [6.63, 9.71, 1.43], [7.87, 6.23, 1.71], [6.67, 7.29, 5.68], [14.74, 0.16, 5.62], [12.07, 14.1, 7.88], [10.16, 9.08, 0.03], [3.14, 1.51, 14.3], [2.2, 7.86, 11.63], [14.37, 10.33, 12.11], [10.16, 8.41, 9.23], [13.2, 6.39, 10.81], [11.54, 7.87, 13.23], [0.66, 9.69, 4.61], [10.76, 6.26, 4.98], [10.79, 2.4, 13.13], [5.52, 10.72, 8.52], [12.02, 8.89, 5.77], [3.87, 13.1, 9.07], [12.5, 10.19, 2.44], [14.59, 5.41, 6.22], [14.99, 6.3, 2.63], [0.69, 13.32, 12.1], [7.7, 0.73, 3.58], [6.51, 4.54, 5.98], [0.94, 3.18, 3.32], [9.28, 13.17, 0.69], [14.81, 1.91, 12.49], [1.62, 12.54, 7.45], [1.43, 1.82, 6.87], [11.69, 0.6, 0.11], [3.03, 0.68, 10.07], [13.75, 14.32, 13.72], [1.48, 4.82, 9.74], [10.1, 3.47, 4.12], [13.04, 11.96, 4.53], [8.93, 10.0, 3.49], [10.16, 4.35, 10.97], [9.54, 12.16, 7.3], [0.16, 2.79, 0.67], [7.12, 14.13, 9.83], [4.88, 13.42, 1.02], [12.48, 14.48, 3.49], [13.43, 0.34, 9.82], [0.57, 14.82, 1.37], [11.44, 4.72, 0.16], [4.78, 4.18, 11.44], [3.67, 8.82, 7.8], [3.49, 15.19, 4.61], [12.76, 2.77, 8.77], [12.79, 2.9, 3.72], [13.27, 11.99, 0.35], [10.15, 15.01, 4.94], [3.9, 7.45, 2.81], [5.89, 1.7, 7.52], [2.79, 11.84, 13.59], [3.46, 5.45, 0.14]]}}, "density": {"method": "The volume that VASP's r²SCAN+rVV10 gave after the learned potential's quench.", "known_error": "It was about 4% under the measured density in 32 chalcogenide glasses and films.", "g_per_cm3": 5.32}, "thermal_conductivity": {"method": "Calculated by the harmonic theory of Allen and Feldman, in r²SCAN+rVV10 without spin, by our plane-wave PAW DFT code. That relaxed the cell's atoms again at its volume, to 0.003 eV/Å, and found its force constants by perturbation theory, at 300 eV and Γ. They were interpolated to 4×4×4 wavevectors. The long-ranged forces of the Born charges are left out in this cell, where the filled and empty levels at that k-point, which may be a defect's, lie within 0.5 eV, and the levels there are smeared by 0.05 eV. A mode's diffusivity sums its couplings to the others by the heat flux, and we gave that sum's delta function a Gaussian's standard deviation of 0.27 meV, which is four spacings of the lower half of the modes. The modes have Bose–Einstein statistics, and the structure is frozen at every temperature. Anharmonicity, the long free paths of sound waves, any electrons' heat and a film's interfaces are left out.", "known_error": "It usually reads low, and it failed its check on changes. For about 35 chalcogenide glasses and films at room temperature, it gave a median of about 0.75 of the measured value, and 0.6 to 1.15 for eight in ten. Most bulk selenides read about 0.7, as did Ge₂Sb₂Te₅, the best-measured film, while one laboratory's films and two Te-rich glasses mostly read high. It followed the changes among bulk Ge–Ga–Se glasses, but among like tellurides it did worse than assuming none. Other temperatures are unchecked, and many such glasses soften or crystallise below 600 K.", "at_300_k_w_per_m_k": 0.131, "along_x_y_and_z_at_300_k_w_per_m_k": [0.132, 0.137, 0.123], "by_temperature_w_per_m_k": {"100 K": 0.124, "150 K": 0.128, "200 K": 0.129, "250 K": 0.13, "300 K": 0.131, "400 K": 0.131, "500 K": 0.131, "600 K": 0.131}}, "run_times": ["r²SCAN+rVV10 relaxation, perturbation theory and Allen–Feldman sums in our DFT code (100 atoms): 3,523 s on 16 vCPUs (AMD EPYC)."]}